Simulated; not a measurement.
{"formula": "La2Y3Mg2", "space_group": "Cmmm", "property": "orbital make-up of the electronic states", "method": {"name": "r²SCAN, with Löwdin's projections of the states", "program": "our DFT code", "known_error": "In our tests on 61 crystals, our DFT code and VASP agreed within 0.05 eV on a centre and 1 point on a share nine times in ten, but another choice of orbitals often changes a share by 10 to 60% of itself, and typically moves a centre by 0.1 eV, or by 0.3 for an early metal's d and 0.7 for a metal's p."}, "notes": ["Our DFT code projects the states on free atoms' orbitals, made orthogonal by Löwdin's method, and our own script averages over energy, so counts and shares are approximate.", "A shell's centre is the mean energy of the middle 80% of its filled states, over all its element's atoms, and its marks are the means around their 10% and 90% points. Its count includes its share of the bonds, so a formally empty shell has one too.", "Energies are from the Fermi level, and states are counted down to −12 eV, or −17 for La 5d and Y 4d. A shell may have gaps between its marks, so its centre is a mean and needn't be a level. Weight in a distant band can pull a mark far out, and the centre too.", "Densities of states are of both spins, and are converged to about 5%, except beside narrow peaks and in dips. Those at the Fermi level are averaged over about 0.1 eV, so beside a steep edge they take in its tail.", "The rest of the states lies in shells that aren't named, such as most elements' outer s, or in no orbital, as between the atoms. Most metals' empty p shells aren't projected on, so their neighbours' counts and shares take in part of that weight.", "The d shells of La and Y are wide enough to take in part of the neighbours' states, so their weight in the filled states and at the Fermi level can be too high.", "The f shell of La is empty in the free atom, so its count is mixed in from other states, and its weight in the filled states and at the Fermi level depends much on the projection.", "The remaining notes are on the crystal's structure and ground state.", "r²SCAN can give a metal moments that are too large, or that the real one lacks, and can choose the wrong order."], "structure": {"cell": {"a": 3.846, "b": 30.233, "c": 3.81}, "sites": [["La", "4i", 0, 0.2069, 0], ["Y", "2c", 0.5, 0, 0.5], ["Y", "4i", 0, 0.0767, 0], ["Mg", "4j", 0, 0.3633, 0.5]], "relaxed_in": "r²SCAN", "starting_structure": "a calculated one from the Alexandria database"}, "values": {"filled_shells": {"La 5d": {"electrons_per_atom": 2.6, "centre_eV": -1.04, "lower_mark_eV": -2.5, "upper_mark_eV": -0.2}, "La 4f": {"electrons_per_atom": 0.1, "centre_eV": -0.69, "lower_mark_eV": -1.6, "upper_mark_eV": -0.1}, "Y 4d": {"electrons_per_atom": 2.2, "centre_eV": -0.94, "lower_mark_eV": -2.3, "upper_mark_eV": -0.2}}, "states_at_the_fermi_level_per_eV_per_atom": 0.95, "mean_states_per_eV_per_atom_in_ranges_from_the_fermi_level": {"−1.5 to 0 eV": 1.09, "−0.3 to 0 eV": 1.11, "0 to 0.3 eV": 0.69, "0 to 1.5 eV": 1.28}, "shares_at_the_fermi_level_percent": {"Y 4d": 39, "La 5d": 37, "La 4f": 3, "the rest": 20}, "states_at_the_fermi_level_per_eV_per_atom_of_its_element": {"La 5d": 1.24, "La 4f": 0.11, "Y 4d": 0.87}}, "ground_state": {"method": "r²SCAN", "program": "our DFT code", "energy_above_hull_meV_per_atom": 64, "magnetic_order": "antiferromagnetic"}, "notes_on_the_results": {"notes": ["Within 1.5 eV of the Fermi level the density of states, per eV and atom and averaged over about 0.1 eV, is highest (1.91) at +1.35 eV. Within 1.5 eV of the Fermi level it is lowest (0.51) at +0.25 eV."]}, "run_times": {"this_property": ["Our DFT code, r²SCAN single point with density of states (7 atoms, 9×9×9 k-mesh, 17×17×17 k-mesh for the density of states, spin-polarised): 3.8 min on 16 vCPUs (AMD EPYC)."]}}